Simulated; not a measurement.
{"formula": "C15H9BrCl2O", "space_group": "P-1", "property": "effective masses", "method": {"name": "r²SCAN+rVV10 without spin–orbit coupling or phonons, as the bare bands' conductivity masses, averaged over each edge's carriers at 300 K", "program": "The DFT code and BoltzTraP2 26.3.1"}, "notes": ["A carrier's mass is the harmonic mean over directions.", "The distance to the next band is the least at one k-point, among the states within 0.1 eV of the edge.", "A density-of-states mass gives the effective density of states at 300 K, and can lie under the conductivity mass where a band isn't parabolic.", "Values are capped at 50 mₑ. A heavier mass is only rough, and the interpolation's noise can make it far too light.", "Coordinates of k are in the reciprocal axes of the conventional cell.", "The remaining notes are on the crystal's structure and ground state.", "In a crystal of molecules, the gap in r²SCAN+rVV10 was typically 35 to 45% narrower than by G₀W₀ in our tests."], "structure": {"cell": {"a": 5.835, "b": 7.466, "c": 14.687, "alpha": 82.67, "beta": 88.97, "gamma": 88.17}, "sites": [["C", "2i", 0.0131, 0.2953, 0.46], ["C", "2i", 0.0427, 0.4863, 0.2112], ["C", "2i", 0.0597, 0.6098, 0.6307], ["C", "2i", 0.0992, 0.3977, 0.2968], ["C", "2i", 0.1134, 0.8387, 0.3883], ["C", "2i", 0.1668, 0.7769, 0.4758], ["C", "2i", 0.1719, 0.4258, 0.802], ["C", "2i", 0.1921, 0.9415, 0.2259], ["C", "2i", 0.276, 0.5257, 0.6448], ["C", "2i", 0.265, 0.9221, 0.3174], ["C", "2i", 0.33, 0.4317, 0.7297], ["C", "2i", 0.3292, 0.0186, 0.1546], ["C", "2i", 0.3824, 0.9327, 0.735], ["C", "2i", 0.4586, 0.919, 0.825], ["C", "2i", 0.4807, 0.9866, 0.3357], ["H", "2i", 0.0626, 0.1778, 0.6318], ["H", "2i", 0.0254, 0.8938, 0.2106], ["H", "2i", 0.2663, 0.3317, 0.3077], ["H", "2i", 0.2183, 0.8794, 0.7207], ["H", "2i", 0.2714, 0.0304, 0.0844], ["H", "2i", 0.341, 0.7788, 0.5002], ["H", "2i", 0.4017, 0.529, 0.5894], ["H", "2i", 0.4943, 0.3619, 0.741], ["H", "2i", 0.4586, 0.0254, 0.5944], ["O", "2i", 0.2186, 0.2776, 0.4781], ["Br", "2i", 0.2723, 0.8095, 0.9219], ["Cl", "2i", 0.2393, 0.3084, 0.9068], ["Cl", "2i", 0.2368, 0.4893, 0.1217]], "relaxed_in": "r²SCAN+rVV10", "starting_structure": "a measured one from the Crystallography Open Database"}, "values": {"electron_mass_mₑ": 5.7, "electron_masses_by_direction_mₑ": {"at 8° from b": 2.3, "at 7° from a": 13, "at 2° from the normal to the ab plane": "over 50"}, "electron_density_of_states_mass_mₑ": 5.2, "effective_density_of_conduction_states_at_300_K_per_cm3": 3e+20, "conduction_bottom_at": "zone-boundary point k = (0.5, 0.5, 0.5)", "distance_to_the_next_conduction_band_eV": 0.38, "hole_mass_mₑ": 11, "hole_masses_by_direction_mₑ": {"at 25° from the normal to the ac plane": 6.3, "at 7° from [1−1−1]": 12, "at 33° from a": 25}, "hole_density_of_states_mass_mₑ": 6.5, "effective_density_of_valence_states_at_300_K_per_cm3": 4.1e+20, "valence_top_at": "zone-boundary point k = (0.5, 0.5, 0)", "distance_to_the_next_valence_band_eV": 0.05}, "ground_state": {"method": "r²SCAN+rVV10", "program": "dft", "energy_above_hull_meV_per_atom": 230, "magnetic_order": "none"}, "notes_on_the_results": {"notes": ["The conduction band comes within 0.02 eV of its bottom at the zone-boundary point k = (0.5, 0.5, 0) too.", "Electrons, whose edge lies at the zone-boundary point k = (0.5, 0.5, 0.5): 2.29 mₑ at 8° from b, 12.7 at 7° from a and 98 at 2° from the normal to the ab plane, with a harmonic mean of 5.71. Their band comes within 0.02 eV of that edge at the zone-boundary point k = (0.5, 0.5, 0), where the gap counts as direct. Their density-of-states mass, with all bands and valleys, is 5.21 mₑ. At the edge's own wavevector, the next band lies 0.60 eV higher. Among the states within 0.1 eV of the edge, that vertical distance falls to about 0.38 eV.", "The remaining notes are on the crystal's structure and ground state.", "Its volume ends 6% smaller than in the measured structure from which it began. The calculation leaves out thermal and zero-point expansion."], "on_the_method": {"known_error": "We have no test on crystals of molecules or on bands as narrow as its electrons' and holes', whose masses depend strongly on the functional, and whose real carriers often hop as small polarons."}}, "run_times": {"this_property": ["r²SCAN+rVV10 single point with band energies, 5 runs (56 atoms, 18 k-points): from 9 s (bands at 7 k-points) to 78 s (bands at 320 k-points) on 16 vCPUs (Intel Xeon), summing to 4.0 min.", "BoltzTraP2, band interpolation and Boltzmann transport (56 atoms, 7 bands, 309 irreducible k-points): 3 s on 4 vCPUs (AMD EPYC).", "Together these used 64 vCPU-minutes."]}}